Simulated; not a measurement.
{"formula": "C6H5Cl2NaO4S", "space_group": "P2_1/c", "property": "point defect", "of": {"defect": "H vacancy", "site": ["H", "4e", 0.2603, 0.6681, 0.7503]}, "method": {"name": "r²SCAN+rVV10 supercell at one k-point, searched from several starting structures in PBEsol, corrected for its size, and set against HSE06's band edges", "program": "VASP 6.6.1, with our DFT code for the band edges and the permittivity, our DFT code for the search for higher spins, and pydefect 0.10.1 for the correction"}, "notes": ["The remaining notes are on the crystal's structure and ground state.", "The gap in r²SCAN+rVV10 is typically 20 to 30% too narrow, by our tests."], "caution": "Some of these results are doubtful; see the notes after them.", "structure": {"cell": {"a": 16.934, "b": 5.42, "c": 10.642, "beta": 105.64}, "sites": [["Na", "4e", 0.0805, 0.1006, 0.2156], ["H", "4e", 0.0661, 0.1537, 0.9218], ["H", "4e", 0.0855, 0.5738, 0.3496], ["H", "4e", 0.2603, 0.6681, 0.7503], ["H", "4e", 0.408, 0.1355, 0.1158], ["H", "4e", 0.4781, 0.1091, 0.8074], ["C", "4e", 0.2534, 0.5332, 0.1156], ["C", "4e", 0.2933, 0.6824, 0.2198], ["C", "4e", 0.296, 0.162, 0.5784], ["C", "4e", 0.3739, 0.6306, 0.2869], ["C", "4e", 0.3766, 0.2117, 0.6466], ["C", "4e", 0.4159, 0.0665, 0.7522], ["O", "4e", 0.05, 0.0706, 0.8373], ["O", "4e", 0.1058, 0.1395, 0.5616], ["O", "4e", 0.1258, 0.6996, 0.6058], ["O", "4e", 0.1395, 0.63, 0.9012], ["S", "4e", 0.1472, 0.5872, 0.04], ["Cl", "4e", 0.2518, 0.1516, 0.9469], ["Cl", "4e", 0.4213, 0.6908, 0.9216]], "relaxed_in": "r²SCAN+rVV10", "starting_structure": "a measured one from the Crystallography Open Database"}, "values": {"host_band_gap_eV": 4.79, "stable_charges": null, "transition_levels": [{"charges": "0/-1", "above_valence_band_eV": 3.22, "below_conduction_band_eV": 1.58}], "formation_energy_with_fermi_level_at_valence_band_top_eV": {"0": 2.14, "-1": 5.36}, "formation_energy_with_fermi_level_in_mid_gap_eV": 2.14, "growth_for_these_energies": {"chemical_potentials_from_elements_at_0_K_eV": {"H": -0.6}, "in_equilibrium_with": ["the phases into which the crystal would decompose, in its place", "elemental C", "solid CO₂ from the Materials Project", "solid (H₃O)Cl from the Materials Project", "solid (H₃O)Cl·2H₂O from the Materials Project"]}, "unpaired_electrons": {"0": 1, "-1": 0}, "capture_of_a_carrier": {"charge_before": -1, "captures": "hole", "zero_phonon_line_eV": 3.22, "relaxation_energy_eV": 0.71, "mean_phonon_energy_meV": 98, "huang_rhys_factor": 7.2, "classical_barrier_to_nonradiative_capture_eV": 2.23, "emission_peak_if_radiative_eV": 2.51, "emission_width_at_300_K_eV": 0.63}}, "ground_state": {"method": "r²SCAN+rVV10", "program": "our DFT code", "energy_above_hull_meV_per_atom": 225, "magnetic_order": "none"}, "notes_on_the_results": {"notes": ["Charges from +3 to −1 were calculated, in a supercell of 152 atoms whose images lie 10.8 Å apart. There, at one mean-value k-point, away from Γ, VASP relaxed eleven defect structures with PBEsol, and then, with r²SCAN+rVV10, the best at each charge that the defect held. A relaxation stops, often at its first step in the second functional, once it is predicted to gain under 4 meV more in the first or 8 meV in the second, and that gain is counted. One that runs out of steps may have up to 50 meV left. The size correction (after Kumagai and Oba) uses a static permittivity of 3.1 to 4.1 by axis. Of the two sites on which it settled, it is on the one that is lowest at a charge of +1, by 0.03 eV in PBEsol. Its other charges were started only there, and on another site its levels may differ. Of the five sites that H has, only three were calculated.", "Aligned by the mean electrostatic potential, HSE06's valence-band top lies 0.43 eV below r²SCAN+rVV10's, and its conduction-band bottom 0.38 eV above r²SCAN+rVV10's, whose gap is 3.99 eV with the supercell's settings. Unless it is said below, a deep level stays put while those edges move, so its depth changes by that edge's shift.", "It isn't known whether the defect can turn positive.", "At a charge of 0, with one unpaired electron and 70% of the atoms' spin on one C, its nearest C (at first 1.08 Å away) moves about 0.1 Å outwards. At a charge of −1, its nearest C (at first 1.08 Å away) moves about 0.1 Å inwards.", "By these energies the crystal can't form from Cl₂, H₂ and O₂ at 1000 K and 1 bar (−1.20 eV for Cl, −0.71 eV for H and −1.10 eV for O), so, of the growths that its competing phases allow, the one that needs the least of those gases is taken, whether or not it is the best. These energies put the crystal 225 meV per atom above its competing phases of other formulas, so it is taken as level with them, which narrows the chemical potentials' range or fixes them.", "Where a closed shell's last filled and first empty orbitals lay close in energy and were at least partly localised, our DFT code relaxed it in r²SCAN+rVV10 both without spin and as a triplet. For the charge of +1, where they lay 0.06 eV apart, the triplet puts a hole into the valence band, and so isn't counted as a state of the defect; its total energy is 0.44 eV lower than the closed shell's. With the true, wider gap the defect might hold such a triplet, so the spin at +1 is unsure in r²SCAN+rVV10. No state with opposed spins and no net moment was sought.", "For the charge of +1 the higher spin is passed over only for how its spread carriers are counted. With the true, wider gap the defect might hold them otherwise than in r²SCAN+rVV10, and that spin might then be the lower. So the energy at a charge of +1 turns on that, and isn't settled. That leaves the list of stable charges unsettled.", "At a charge of −1 the defect can capture a hole from the valence-band top, which frees 3.22 eV. The atoms then move, by 2.1 amu^½ Å in mass-weighted distance, and give 0.71 eV to phonons, so the emission peaks at 2.51 eV. Of that relaxation, 0.16 eV is the correction for the cell's size, mostly for the ions' polarisation beyond it. The motion and its forces are only those within the cell. By the forces that set off that motion, the phonons' mean energy is 98 meV, and so the Huang–Rhys factor is 7.2. That makes the band 0.62 eV wide at half its height in the cold, and 0.63 eV at 300 K. The two states' parabolas cross 2.2 eV up, which is the classical barrier to capture without light. Any error in HSE06's gap passes into these energies. Stiff modes rule the phonons' mean energy, so the Huang–Rhys factor is a lower bound. The hole is taken from its band's edge, though by this method it first traps itself in this crystal, by perhaps 0.29 eV, which would lower the zero-phonon line by as much. In our tests in GaN, this method's emission peaks were 0.15 to 0.9 eV too low.", "It didn't settle on every site, so a lower one may have been missed.", "This method gives each carrier all of its band edge's move from r²SCAN to HSE06, or none of it, though a carrier may really take a part. Carriers that several atoms near the defect share are given none, which may leave the calculated state too low at a charge of +1. So the energy at a charge of +1 turns on that, and isn't settled.", "These numbers aren't settled, and are only for information. The charges that came out stable are 0 and −1. With the Fermi level at the valence-band top, the formation energy came out at 2.54 eV at a charge of +1.", "No growth is in equilibrium with so unstable a crystal. Its own atoms' chemical potentials are on average 0.23 eV higher than those that are used, and one element's may be many times that, which would shift the formation energies, but not the levels.", "HSE06 often makes so wide a gap too narrow, by a few tenths of an eV or, in the widest, by over 2 eV, so levels may lie further from one edge or both than is given, and one just inside the true gap may be missed. The edges' error also passes into the formation energies of charged states, and of those with a shallow or localised carrier."], "on_the_method": {"known_error": "This sort of defect wasn't checked systematically, but donors' levels deeper than 0.1 eV were 0.4 eV from measured ones on average, and anion vacancies' 0.6 eV; formation energies were 0.5 eV off for Schottky and Frenkel pairs, nearly all in halides, and a like calculation of neutral oxygen vacancies was 0.8 eV off."}}, "run_times": {"this_property": ["Our DFT code, r²SCAN single point, 2 runs (76 atoms): 11 s (15 k-points) and 25 s (48 k-points) on 16 vCPUs (AMD EPYC).", "Our DFT code, r²SCAN single point with band energies, 7 runs (76 atoms): from 18 s (15 k-points, bands at 18 k-points) to 39 s (15 k-points, bands at 48 k-points) on 16 vCPUs (AMD EPYC), summing to 3.2 min.", "Our DFT code, HSE06 single point with band energies (76 atoms, 8 k-points, bands at 1 k-point): 4.8 min on 32 vCPUs (AMD EPYC).", "Our DFT code, r²SCAN DFPT Γ-point phonons, permittivity and Born charges with their ground state (76 atoms, 15 k-points, further k-points of its own for the field's response): 4.4 min on 16 vCPUs (AMD EPYC).", "pydefect, finite-size charge corrections, 11 runs: 2 to 3 s each on 4 vCPUs, summing to 28 s.", "Our DFT code, r²SCAN+rVV10 relaxation of a supercell's atoms, to compare its spins (151 atoms, 1 k-point, 4 steps): 4.7 min on 4 vCPUs (Intel Xeon).", "Our DFT code, r²SCAN+rVV10 relaxation of a supercell's atoms, to compare its spins (151 atoms, 1 k-point, spin-polarised, 5 steps): 3.2 min on 16 vCPUs (Intel Xeon).", "Its runs, timed or not, include those on the perfect crystal, and any on an element, but not those behind its hull of competing phases."]}}